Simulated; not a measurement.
{"formula": "NaRhO2", "space_group": "R-3m", "property": "relaxed structure and formation energy", "method": {"name": "r²SCAN", "program": "dft", "known_error": "On oxides and halides in our tests, it missed measured formation enthalpies by 0.07 eV per atom and volumes by 1% on average. Its competing phases and elements may have used any of our builds. Put on one zero, their energies agreed within 0.13 meV per atom in nine of ten, but about one magnetic run in fifty ended in another state."}, "notes": ["A learned potential took the relaxation's first steps, and DFT finished it. No distortion of lower symmetry was looked for, except any that an order of spins or orbitals brings, so the crystal may be unstable against one.", "The hull is built from a list of measured and predicted phases of these elements, in the same method. Most of those were relaxed by a learned potential and then loosely by DFT, which in a few left the potential's cell as it was.", "In our tests the cohesive energies of 22 transition metals missed by 0.4 eV per atom on average, and a compound carries its elements' errors in proportion.", "The formation energy is relative to bcc Na, fcc Rh and O₂ molecules.", "In our tests on compounds of Rh, Ir, Pd, Pt or Au with oxygen or a halogen, the gap in r²SCAN was typically 30 to 50% narrower than HSE06's, which may itself be too wide."], "caution": "Some of these results are doubtful; see the notes after them.", "structure": {"cell": {"a": 3.116, "c": 15.318}, "sites": [["Na", "3a", 0, 0, 0], ["Rh", "3b", 0, 0, 0.5], ["O", "6c", 0, 0, 0.2337]], "relaxed_in": "r²SCAN", "before_relaxation": {"source": "a measured one from the Crystallography Open Database", "space_group": "R-3m", "cell": {"a": 3.097, "c": 15.527}, "sites": [["Na", "3a", 0, 0, 0], ["Rh", "3b", 0, 0, 0.5], ["O", "6c", 0, 0, 0.234]]}}, "values": {"formation_energy_eV_per_atom": -1.351, "energy_above_hull_meV_per_atom": 0, "cohesive_energy_eV_per_atom": 4.4, "band_gap_eV": 1.72, "gap_is_direct": false, "least_direct_gap_eV": 1.84, "density_g_per_cm3": 6.11, "volume_Å3_per_atom": 10.74, "magnetic_order": "none", "dimensions_of_bonding": 3, "is_polar": false, "nearest_neighbours_Å": {"Rh–O": 2.07, "Na–O": 2.36}, "neighbours": {"Na": "6 O at 2.36 Å [NaO₆ octahedron, angles 83 to 97°]", "Rh": "6 O at 2.07 Å [RhO₆ octahedron, angles 82 to 98°]", "O": "3 Rh at 2.07 Å and 3 Na at 2.36 Å"}, "shortest_distances_of_other_pairs_Å": {"Na–Na": 3.12, "Rh–Rh": 3.12, "Na–Rh": 3.12}, "lowest_mixture_of_other_formulas": [{"formula": "Na2RhO3", "space_group": "C2/m", "share_of_atoms": 0.5, "formation_energy_eV_per_atom": -1.408, "structure_is_by_analogy": true}, {"formula": "Na2Rh3O6", "space_group": "C2/m", "share_of_atoms": 0.458, "formation_energy_eV_per_atom": -1.238, "structure_is_from": "Alexandria"}, {"formula": "Rh", "share_of_atoms": 0.042}], "energy_above_that_mixture_meV_per_atom": -79}, "measured": ["Measured at an unlisted temperature: a = 3.097 Å and c = 15.527 Å (Hobbie and Hoppe, Zeitschrift für anorganische und allgemeine Chemie 565, 106, 1988; COD 1540092). The relaxed volume is 0.1% smaller. In the measured cell, the relaxed fractional coordinates put every atom within 0.01 Å of its measured place.", "Measured: band gap 1.8 eV (298 K, UV-vis diffuse reflectance).", "Measured: volume 10.75 Å³/atom (diffraction)."], "notes_on_the_results": {"notes": ["Through its 6 O, Na shares edges with 6 Na and 6 Rh, and corners with 6 Rh. Through its 6 O, Rh shares edges with 6 Na and 6 Rh, and corners with 6 Na.", "Another structure of this formula, one built by analogy with a form of LiRhO₂, in space group Fd-3m, lies 2 meV per atom above the crystal, which counts as a tie, and has nearly the same volume.", "The relaxed crystal is itself among the listed phases, one from the Materials Project, and the Materials Project or the COD lists a sample in its space group.", "No moments survive from a start with parallel spins.", "The band gap is indirect, from a point near k = (0.16, 0, 1.11) to a point near k = (0.29, 0, 1). At their nearest, the two edges' k-points lie 0.30 Å⁻¹ apart. The least direct gap lies at a point near k = (0.26, 0, 1). Here k is in the reciprocal axes of the conventional cell."]}, "run_times": {"relaxation_and_ground_state": ["r²SCAN single point, 2 runs (4 atoms): 5 s (256 k-points, spin-polarised) and 5 s (864 k-points) on 4 vCPUs (AMD EPYC).", "r²SCAN relaxation (4 atoms, 256 k-points, 6 steps): 3 s on 4 vCPUs (AMD EPYC).", "r²SCAN single point with band energies, 2 runs (4 atoms, 256 k-points): 4 s (bands at 152 k-points) and 4 s (bands at 36 k-points) on 4 vCPUs (Intel Xeon).", "Together these used 84 vCPU-seconds."]}}